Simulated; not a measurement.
{"formula": "YCd4O(BO3)3", "space_group": "Cm", "property": "the gap and the moments in a hybrid functional", "method": {"name": "a hybrid functional, starting from the crystal as relaxed in r²SCAN", "program": "dft", "settings": {"hybrid": "r2SCAN0"}, "run_in": "r²SCAN0", "as_run": ["The DFT code calculated the crystal as relaxed in r²SCAN, with no atom moved, in r²SCAN0, which has 25% exact exchange at every range, with the rest of exchange and correlation from r²SCAN."], "in_general": "Bands and any moments are made self-consistent in the hybrid from the ground state's magnetic order, with atoms held and without spin–orbit coupling. The less a crystal screens, the more exact exchange it needs. In our tests against 125 nonmagnetic solids' measured gaps, HSE06 was mostly nearer where PBE0 gave under 5 eV, which averaged 0.5 too wide. PBE0 was nearer above. Beyond 6.5 eV both fell short. The DFT code gives the levels and the moments, and our own scripts find the band edges among them."}, "notes": ["The DFT code calculated the crystal as relaxed in r²SCAN, with no atom moved, in r²SCAN0, which has 25% exact exchange at every range, with the rest of exchange and correlation from r²SCAN."], "structure": {"cell": {"a": 7.924, "b": 15.726, "c": 3.491, "beta": 99.99}, "sites": [["Y", "2a", 0.0006, 0, -0.0041], ["Cd", "4b", 0.1401, 0.3882, 0.3351], ["Cd", "4b", 0.2615, 0.184, 0.6337], ["B", "2a", 0.3693, 0, 0.7062], ["B", "4b", 0.4513, 0.3039, 0.0868], ["O", "2a", 0.195, 0, 0.5832], ["O", "2a", 0.8236, 0, 0.4231], ["O", "4b", 0.0879, 0.1417, 0.0681], ["O", "4b", 0.2901, 0.324, 0.8919], ["O", "4b", 0.4556, 0.0763, 0.7671], ["O", "4b", 0.476, 0.2323, 0.3129]], "relaxed_in": "r²SCAN", "starting_structure": "a measured one from the Crystallography Open Database"}, "values": {"band_gap_by_r²SCAN0_in_eV": 4.84}, "notes_on_the_results": {"notes": ["Band gap (r²SCAN0): 4.84 eV, indirect, from the zone-boundary point k = (0, 1, 0) to Γ. The least direct gap is 5.00 eV, at Γ. r²SCAN's own gap is 2.66 eV, and its least direct gap is 2.81 eV. Here k is in the reciprocal axes of the conventional cell."]}, "run_times": {"this_calculation": ["r²SCAN0 single point with band energies (18 atoms, 48 k-points, bands at 3 k-points): 52 s on 16 vCPUs (Intel Xeon)."]}}